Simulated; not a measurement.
{"formula": "CdGa4Sb4Se", "space_group": "R3m", "property": "point defect", "of": {"defect": "Si on Ga's site", "site": ["Ga", "3a", 0, 0, 0.5979]}, "method": {"name": "HSE06 supercell at one k-point, with the atoms held where r²SCAN+rVV10 left them after a search in PBEsol, and corrected for its size", "program": "VASP 6.6.1, with our DFT code for the band gap and the permittivities, and pydefect 0.10.1 for the correction"}, "notes": ["Only the nearest neighbours are listed, so longer bonds may be left out.", "A shallow level's depth isn't the hybrid's own, since the model takes its mass and permittivity from the study in r²SCAN.", "The remaining notes are on the crystal's structure and ground state.", "The ground state's two gaps alone don't show whether spin–orbit coupling has inverted the bands.", "With spin–orbit coupling a gap in r²SCAN+rVV10 is usually too narrow, unless the bands are inverted, so it needn't be nearer the real one than the gap without."], "caution": "Some of these results are doubtful; see the notes after them.", "values": {"host_band_gap_eV": 0.8, "stable_charges": [1, 0], "transition_levels": [{"charges": "+1/0", "above_valence_band_eV": 0.8, "below_conduction_band_eV": 0.0, "kind": "shallow donor"}]}, "structure": {"cell": {"a": 4.312, "c": 53.007}, "sites": [["Cd", "3a", 0, 0, 0], ["Ga", "3a", 0, 0, 0.1981], ["Ga", "3a", 0, 0, 0.3986], ["Ga", "3a", 0, 0, 0.5979], ["Ga", "3a", 0, 0, 0.7982], ["Sb", "3a", 0, 0, 0.1481], ["Sb", "3a", 0, 0, 0.5479], ["Sb", "3a", 0, 0, 0.7481], ["Sb", "3a", 0, 0, 0.9478], ["Se", "3a", 0, 0, 0.3526]], "relaxed_in": "r²SCAN+rVV10", "starting_structure": "a calculated one, made by putting other elements into a structure from the Materials Project or the Crystallography Open Database and relaxing it with the learned potential PET-OMat"}, "ground_state": {"method": "r²SCAN+rVV10", "program": "our DFT code", "energy_above_hull_meV_per_atom": 7, "magnetic_order": "none"}, "notes_on_the_results": {"notes": ["Charges from +1 to −1 were calculated, in a supercell of 70 atoms whose images lie 11.4 Å apart. There, at one mean-value k-point, away from Γ, VASP relaxed 13 defect structures with PBEsol, and then, with r²SCAN+rVV10, the best at each charge that the defect held. A relaxation stops, often at its first step in the second functional, once it is predicted to gain under 4 meV more in the first or 8 meV in the second, and that gain is counted. One that runs out of steps may have up to 50 meV left. The size correction (after Kumagai and Oba) uses a static permittivity of 13.3, from our DFT code's perturbation theory with r²SCAN. That functional gives this crystal a direct gap of only 0.47 eV, so the permittivity is a rough one, from a coarse k-mesh that avoids the points of high symmetry. Of three sites it is on the one that is lowest at a charge of +1, by 0.24 and 0.34 eV in PBEsol. Its other charges were started only there, and on another site its levels may differ. Of the four sites that Ga has, only three were calculated.", "VASP then ran HSE06 on two of the defect's structures and on the perfect cell, with the atoms held. Those are the states that were stable in r²SCAN or might become so, and the hybrid hasn't tested any other charge. The valence-band top is the perfect cell's highest level, moved by r²SCAN's step from its k-point to the true top, and the gap of 0.8 eV is HSE06's by our DFT code. These values leave out spin–orbit coupling, which narrows the ground state's gap by 0.21 eV.", "As the Fermi level rises through the gap, the defect's charge goes from +1 to 0. (+1/0) is shallow: no deeper state of its electron was found, and a hydrogen-like model with a calculated band mass of 0.076 free-electron masses binds it by under 0.01 eV. No negative state was found to be stable in the gap.", "Counting from the valence-band top, the study from r²SCAN+rVV10's energies, in the same gap, has (+1/0) shallow, under 0.01 eV from the conduction-band bottom by a hydrogen-like model.", "At a charge of +1, it has 4 Sb at 2.59 to 2.63 Å, where Ga had 4 Sb at 2.64 Å.", "In HSE06 some of the charge is in a band at a charge of 0, so that state is left out.", "At a charge of −1 the extra electrons spread widely from each of the search's usual starting structures that settled in PBEsol, whose conduction band lies too low. So four distorted starting structures were relaxed again at a k-point where that band lies 0.45 eV higher. The lowest structure that kept those electrons localised was relaxed in r²SCAN+rVV10 at the usual k-point, and kept them there too.", "These further numbers aren't settled. A state at a charge of 0 isn't counted, since some of the charge is in a band. If it is counted, then by HSE06's own states, at +1 and 0, (+1/0) lies 0.35 eV inside the conduction band. The energy of so spread an electron depends on the cell. At its one k-point, the perfect crystal's lowest empty level lies 0.62 eV above the conduction-band bottom, and the electron gains up to 0.07 eV by exchange with itself.", "The remaining notes are on the crystal's structure and ground state.", "In r²SCAN+rVV10, a gap as narrow as this crystal's is often half the real one, or less."], "on_the_method": {"known_error": "Twenty donors' levels were 0.13 eV from measured ones on average, but the eight deeper than 0.1 eV were 0.3 off and the worst 1.2."}}, "run_times": {"this_property": ["Our DFT code, r²SCAN single point, 2 runs (10 atoms): 5 s (49 k-points) and 10 s (169 k-points) on 4 vCPUs (AMD EPYC 9R45).", "Our DFT code, r²SCAN single point with band energies, 2 runs (10 atoms, 100 k-points): 11 s (bands at 20 k-points) and 19 s (bands at 55 k-points) on 4 vCPUs.", "Our DFT code, HSE06 single point with band energies (10 atoms, 64 k-points, bands at 3 k-points): 2.7 min on 16 vCPUs (AMD EPYC).", "Our DFT code, r²SCAN single point with band energies (10 atoms, 100 k-points, bands at 4 k-points): 11 s on 4 vCPUs (AMD EPYC).", "Our DFT code, r²SCAN DFPT permittivity and Born charges with their ground state (10 atoms, 25 k-points): 5.5 min on 4 vCPUs (AMD EPYC).", "Our DFT code, r²SCAN DFPT Γ-point phonons with their ground state (10 atoms, 25 k-points): 6.0 min on 16 vCPUs (AMD EPYC).", "pydefect, finite-size charge corrections, 14 runs: 2 to 4 s each on 4 vCPUs (AMD EPYC), summing to 37 s.", "Its runs, timed or not, include those on the perfect crystal, and the semilocal search for the defect's structures."]}}